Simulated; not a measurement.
{"formula": "TbNi2P2", "space_group": "I4/mmm", "property": "Bader charges", "method": {"name": "r²SCAN, with Bader's analysis of the density", "program": "our DFT code", "known_error": "In our tests on ten compounds of lanthanides with 4f in the core, our DFT code's charge on the lanthanide was 0.03 to 0.08 e higher than VASP's, and no other element's differed by more."}, "notes": ["A Bader charge is not an oxidation state: in a salt it's usually smaller, and in an alloy it also counts how the atoms share the space.", "Our own script averages the atoms' charges, and gives any maximum of the density on a bond between two like atoms of a non-metal or metalloid to those atoms.", "Electrons between the atoms, as in an electride, count as an atom's unless the density has a maximum there.", "The remaining notes are on the crystal's structure and ground state.", "Tb is calculated as trivalent, with its 4f electrons held in the core, so their moment and levels are left out. Its PAW file is pslibrary's, regenerated with an added f projector that was set by agreement with VASP."], "values": {"mean_charges_e": {"Tb": 1.63, "Ni": -0.04, "P": -0.78}, "mean_basin_volumes_Å3": {"Tb": 15.1, "Ni": 11.3, "P": 16.0}}, "structure": {"cell": {"a": 3.868, "c": 9.324}, "sites": [["Tb", "2a", 0, 0, 0], ["Ni", "4d", 0, 0.5, 0.25], ["P", "4e", 0, 0, 0.3752]], "relaxed_in": "r²SCAN", "starting_structure": "a measured one from the Crystallography Open Database"}, "ground_state": {"method": "r²SCAN", "program": "our DFT code", "energy_above_hull_meV_per_atom": 0, "magnetic_order_without_4f_moments": "none"}, "repeats": [{"of": "Bader's analysis", "report": ["The program critic2 divided VASP's r²SCAN density of our DFT code's structure among the atoms by Bader's method.", "Bader charges, in e, as each element's mean: Tb +1.56, Ni −0.03 and P −0.76.", "The f projector that our DFT code uses for Tb was set by agreement with VASP, so the two codes aren't wholly independent here."]}], "run_times": {"this_property": ["Our DFT code, r²SCAN single point with Bader charges (5 atoms, 1,600 k-points): 13 s on 4 vCPUs (AMD EPYC)."]}}